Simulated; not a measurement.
{"formula": "RbCuMnCl5", "space_group": "C2/c", "property": "refractive index and optical absorption", "method": {"name": "r²SCAN+U+rVV10 by independent particles, moved to HSE06's gap, without excitons, local fields, phonons or spin–orbit coupling", "program": "dft", "known_error": "We have no test on magnets, and in our tests on 54 other crystals with direct gaps over 1.2 eV, it missed the refractive index measured below the gap by 3% on average."}, "notes": ["HSE06 can hold up moments and open a false gap in a compound that is really a metal, as many with one d electron or a mixed valence are.", "The onsets share the error of HSE06's gap. In our tests on 44 magnetic insulators of 3d metals, HSE06 missed the measured gap, mostly an edge of absorption, by 0.7 eV on average, and was usually too wide.", "Coordinates of k are in the reciprocal axes of the conventional cell.", "The remaining notes are on the crystal's structure and ground state.", "r²SCAN binds monovalent Cu in halides too weakly against divalent Cu and the metal, by 0.3 to 0.5 eV for each Cu atom in our tests against measurement. So it makes the real CuCl, CuBr and CuI unstable, and halides with less Cu too stable.", "r²SCAN+U+rVV10 can choose the wrong magnetic order, or give one to a crystal that really has none."], "caution": "Some of these results are doubtful; see the notes after them.", "structure": {"cell": {"a": 7.916, "b": 11.921, "c": 9.158, "beta": 109.88}, "sites": [["Rb", "4e", 0, 0.3358, 0.25], ["Cu", "4e", 0, 0.6771, 0.25], ["Mn", "4a", 0, 0, 0], ["Cl", "4e", 0, 0.0671, 0.25], ["Cl", "8f", 0.0762, 0.2028, 0.5919], ["Cl", "8f", 0.1698, 0.4402, 0.9367]], "relaxed_in": "r²SCAN+U+rVV10 (U = 1.7 eV on Mn)", "starting_structure": "a calculated one from the Alexandria database"}, "values": {"refractive_index_at_long_wavelengths": 2.17, "electronic_permittivity": 4.72, "refractive_index_at_589_nm": 1.64, "refractive_index_at_589_nm_by_polarisation": {"at 50° from c": 0.94, "at 30° from a": 1.58, "along b": 2.22}, "birefringence_at_long_wavelengths": 0.452, "birefringence_at_589_nm": 1.274, "abbe_number": null, "onset_of_direct_absorption_at_1_per_μm_eV": 1.32, "onset_above_band_gap_eV": 0.08, "onset_of_direct_absorption_at_10_per_μm_eV": 1.33, "direct_absorption_at_589_nm_per_μm": 13, "efficiency_of_an_ideal_solar_cell_0.5_μm_thick_by_direct_absorption_percent": 30.6}, "ground_state": {"method": "r²SCAN+U+rVV10", "program": "dft", "energy_above_hull_meV_per_atom": 60, "magnetic_order": "ferrimagnetic"}, "notes_on_the_results": {"notes": ["Every transition is moved up by 1.11 eV, which makes the least direct gap 1.32 eV, as in HSE06. The band gap in HSE06 is 1.23 eV, and without phonons nothing is absorbed between the two.", "The transition across r²SCAN+U+rVV10's least direct gap, at the zone-boundary point k = (0.5, 0.5, 0), is weak: its Kane energy 2|p|²/m is 0.23 eV, as a mean over polarisations. No transition at that point up to 3.0 eV higher has a mean Kane energy of 1 eV. But absorption is strong just above that gap, so the transition across the least direct gap doesn't describe the edge.", "The polarisations' onsets lie close together: their spread, from where one reaches 1 per μm to where all do, is 0.05 eV.", "Up to 8 eV, the mean ε₂, smoothed by 0.1 eV, has 5 peaks, of which the lowest in energy and the most prominent are 4.6 at 1.8 eV, 0.89 at 4.0 eV, 1.2 at 6.1 eV and 1.7 at 6.9 eV.", "Light of 589 nm lies above the direct gap, so the index there is the real part of a complex one, which we haven't tested and which can change fast with the wavelength. The mean index doesn't rise from 656 nm to 486, where it is 1.73 and 1.50, so it has no Abbe number.", "Sunlight (AM1.5G) offers 38.5 mA/cm² above the band gap of 1.23 eV, of which a film 500 nm thick on a mirror, with no reflection at its front, absorbs 35.5 by direct transitions. With only the radiative loss of a perfect absorber with that gap, a film's efficiency would be 30.6%. That is as uncertain as the absorption near the edge.", "The shift exceeds the gap that it corrects, so the strength of the absorption near the edge is uncertain. Where that absorption is strong, the index is uncertain too, even at long wavelengths. In a magnet one shift for all transitions is crude, and those within an ion's own shell, which colour many such crystals, are missing.", "The remaining notes are on the crystal's structure and ground state.", "The crystal has moments on Cu, which has no U, and in our tests on such compounds so narrow a gap in r²SCAN+U+rVV10 was typically a seventh of HSE06's."]}, "run_times": {"this_property": ["HSE06 single point with band energies (16 atoms, 3×3×3 k-mesh, bands at 8 k-points, spin-polarised): 2.4 min on 16 vCPUs (Intel Xeon).", "r²SCAN+U+rVV10 single point with independent-particle optics (16 atoms, 96 k-points, 48-point k-mesh for the optics, 166 bands, k·p interpolation between the k-points, spin-polarised): 97 s on 16 vCPUs (Intel Xeon).", "r²SCAN+U+rVV10 single point with independent-particle optics (16 atoms, 96 k-points, 1 k-point for the optics, 31 empty bands, spin-polarised): 1.9 min on 16 vCPUs (Intel Xeon).", "Together these used 94 vCPU-minutes."]}}